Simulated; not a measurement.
{"formula": "Zr5SiBi3", "space_group": "P6_3/mcm", "property": "orbital make-up of the electronic states", "method": {"name": "r²SCAN, with Löwdin's projections of the states", "program": "our DFT code", "known_error": "In our tests on 61 crystals, our DFT code and VASP agreed within 0.05 eV on a centre and 1 point on a share nine times in ten, but another choice of orbitals often changes a share by 10 to 60% of itself, and typically moves a centre by 0.1 eV, or by 0.3 for an early metal's d and 0.7 for a metal's p."}, "notes": ["Our DFT code projects the states on free atoms' orbitals, made orthogonal by Löwdin's method, and our own script averages over energy, so counts and shares are approximate.", "A shell's centre is the mean energy of the middle 80% of its filled states, over all its element's atoms, and its marks are the means around their 10% and 90% points. Its count includes its share of the bonds, so a formally empty shell has one too.", "Energies are from the Fermi level, and states are counted down to −17 eV. A shell may have gaps between its marks, so its centre is a mean and needn't be a level. Weight in a distant band can pull a mark far out, and the centre too.", "Densities of states are of both spins, and are converged to about 5%, except beside narrow peaks and in dips. Those at the Fermi level are averaged over about 0.1 eV, so beside a steep edge they take in its tail.", "The rest of the states lies in shells that aren't named, such as most elements' outer s, or in no orbital, as between the atoms. Most metals' empty p shells aren't projected on, so their neighbours' counts and shares take in part of that weight.", "These states are calculated without spin–orbit coupling, which would split Bi 6p."], "values": {"filled_shells": {"Zr 4d": {"electrons_per_atom": 3.3, "centre_eV": -2.32, "lower_mark_eV": -6.1, "upper_mark_eV": -0.5}, "Si 3p": {"electrons_per_atom": 2.9, "centre_eV": -3.35, "lower_mark_eV": -6.1, "upper_mark_eV": -1.5}, "Bi 6s": {"electrons_per_atom": 1.6, "centre_eV": -12.08, "lower_mark_eV": -12.8, "upper_mark_eV": -9.8}, "Bi 6p": {"electrons_per_atom": 3.5, "centre_eV": -3.9, "lower_mark_eV": -5.6, "upper_mark_eV": -2.1}}, "states_at_the_fermi_level_per_eV_per_atom": 0.46, "mean_states_per_eV_per_atom_in_ranges_from_the_fermi_level": {"−1.5 to 0 eV": 0.55, "−0.3 to 0 eV": 0.41, "0 to 0.3 eV": 0.56, "0 to 1.5 eV": 0.82}, "shares_at_the_fermi_level_percent": {"Zr 4d": 82, "Bi 6p": 7, "Si 3p": 2, "Bi 6s": 2, "the rest": 8}, "states_at_the_fermi_level_per_eV_per_atom_of_its_element": {"Zr 4d": 0.67, "Si 3p": 0.1, "Bi 6s": 0.023, "Bi 6p": 0.093}}, "structure": {"cell": {"a": 8.806, "c": 5.93}, "sites": [["Zr", "4d", "1/3", "2/3", 0], ["Zr", "6g", 0.2553, 0, 0.25], ["Si", "2b", 0, 0, 0], ["Bi", "6g", 0.6049, 0, 0.25]], "relaxed_in": "r²SCAN", "starting_structure": "a calculated one from the Open Quantum Materials Database"}, "ground_state": {"method": "r²SCAN", "program": "our DFT code", "energy_above_hull_meV_per_atom": 9, "magnetic_order": "none"}, "notes_on_the_results": {"notes": ["Within 1.5 eV of the Fermi level the density of states, per eV and atom and averaged over about 0.1 eV, is highest (1.33) at +1.30 eV. Within 1.5 eV of the Fermi level it is lowest (0.33) at −0.55 eV."]}, "run_times": {"this_property": ["Our DFT code, r²SCAN single point with density of states (18 atoms, 150 k-points, 891-point k-mesh for the density of states): 32 s on 16 vCPUs (AMD EPYC)."]}}